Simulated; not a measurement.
{"formula": "InTeBr", "space_group": "P2_1/c", "property": "lattice thermal conductivity", "of": {"temperature_K": 600}, "method": {"name": "the phonons' Boltzmann equation with three-phonon, four-phonon and isotope scattering, and wave-like tunnelling between branches, on forces from r²SCAN+rVV10", "program": "The DFT code, phono3py 4.13 and FourPhonon 1.3, with our own scripts for the force constants", "known_error": "Our test against measurement left out runs that failed such a check."}, "notes": ["Wavevectors q are in the reciprocal axes of the conventional cell.", "The values leave out spin–orbit coupling.", "The remaining notes are on the crystal's structure and ground state.", "The gap in r²SCAN+rVV10 is typically 20 to 30% too narrow, by our tests.", "With spin–orbit coupling a gap in r²SCAN+rVV10 is usually too narrow, so it needn't be nearer the real one than the gap without."], "caution": "Some of these results are doubtful; see the notes after them.", "structure": {"cell": {"a": 7.361, "b": 7.608, "c": 8.395, "beta": 117.54}, "sites": [["In", "4e", 0.0223, 0.2001, 0.382], ["Te", "4e", 0.2208, 0.6294, 0.9419], ["Br", "4e", 0.3168, 0.0994, 0.0828]], "relaxed_in": "r²SCAN+rVV10", "starting_structure": "a measured one from the Crystallography Open Database"}, "values": {"conductivity_W_per_m_K": null}, "ground_state": {"method": "r²SCAN+rVV10", "program": "dft", "energy_above_hull_meV_per_atom": 0, "magnetic_order": "none"}, "notes_on_the_results": {"notes": ["The conductivity isn't settled, since much of the heat would pass by tunnelling between modes, which this method overestimates in a crystal of weakly bound layers, chains or molecules.", "The solution itself came to 0.38 W/(m K), as a mean over directions. That and the figures below may be far off, and count as no values. The force constants were fitted to the forces in 118 randomly displaced supercells, with Born charges found by perturbation theory with r²SCAN.", "By direction, the solution came to 0.25 W/(m K) along a, 0.45 along b and 0.45 along c, and its principal values are 0.22, 0.45 and 0.46. The lowest lies 6° from the normal to b and c. The lowest isn't settled, since much of it is tunnelling between modes, which this method overestimates across weakly bound layers or chains.", "The heat capacity is 1.18 MJ/(m³ K). In displacements as large as classical thermal motion's, the cubic forces are 29% of the harmonic ones. The strongest bonds set that figure, which says little of a loosely held atom. Over all the modes, most of which carry little heat, the phonons' widths are on average 7.5% of their frequencies, and would be 3.8% without four-phonon scattering. Four-phonon collisions make 28% of the scattering of those that carry the heat.", "Half of the heat is carried by phonons below 21 cm⁻¹, and nine tenths below 61, in a spectrum that reaches 223 and whose widest gap runs from 88 to 119. Half is carried by free paths of over 6.7 nm, in modes that hold 1.1% of the heat capacity. Half is carried by phonons that are faster than 1.2 km/s, and half by those that live longer than 4.6 ps. These medians follow whichever modes still carry the heat, so more scattering can raise them.", "By frequency, in steps of 10 cm⁻¹ from zero, the shares of the heat are 11, 37, 20, 11, 7, 3, 3, 2 and 1%, with 4% above 90. By branch, counted from the lowest at each wavevector, the first 6 carry 23, 26, 20, 3, 3 and 4%, and the other 30 together 21%.", "These are the 8 modes with the largest shares of the heat on this mesh of 729 wavevectors, each with its number of equivalent wavevectors, its frequency, speed and lifetime, and their joint share: branch 3 at q = (0, 1/9, 0), ×2, 15 cm⁻¹, 2.9 km/s, 17 ps, 2.7%; branch 3 at q = (0, 1/9, 1/9), ×4, 19 cm⁻¹, 2.7 km/s, 9.5 ps, 2.2%; branch 3 at q = (1/9, 1/9, 0), ×4, 16 cm⁻¹, 2.6 km/s, 9.7 ps, 2.1%; branch 2 at q = (0, 0, 1/9), ×2, 7 cm⁻¹, 1.6 km/s, 44 ps, 1.9%; branch 3 at q = (0, 0, 1/9), ×2, 13 cm⁻¹, 2.5 km/s, 17 ps, 1.9%; branch 3 at q = (1/9, 1/9, −1/9), ×4, 20 cm⁻¹, 2.7 km/s, 7.6 ps, 1.7%; branch 2 at q = (0, 1/9, 0), ×2, 7 cm⁻¹, 1.5 km/s, 40 ps, 1.7%; branch 2 at q = (0, 1/9, 1/9), ×4, 11 cm⁻¹, 1.6 km/s, 21 ps, 1.6%. The modes nearest Γ also stand for the longer waves that the mesh misses, so their shares, and those of the lowest frequencies, depend on the mesh. The four-phonon rates are sampled at random, so the lifetime and share of a mode that is scattered mostly that way can be far off.", "It would be 36% higher without four-phonon scattering, the same with one isotope of each element, and 1% lower by relaxation times, which treat every collision as resisting the flow. Tunnelling between modes gives 29% of it, or 0.11 W/(m K), which is left out of the shares of the heat above. Our own correction for the longest sound waves, which phono3py's mesh samples poorly, gives 8% of the conductivity. In grains of 100 nm, whose walls scatter every phonon, it is 0.34 W/(m K), or 89% as much. That includes 0.11 W/(m K) of tunnelling, which was calculated again with the walls' scattering added to the modes' widths. Of the heat in those grains, tunnelling aside, half is carried below 23 cm⁻¹ and nine tenths below 67, and the lowest three branches carry 65%. Tunnelling isn't calculated again for the mean values without four-phonon scattering and with one isotope of each element, but is held at 0.11 W/(m K).", "By the fitted force constants, the lowest optical mode at Γ is 28 cm⁻¹, with 37% of its kinetic energy on Te, 33% on In and 30% on Br; and the lowest mode of the waves that double the cell, at q = (1/2, 0, 0), is 13 cm⁻¹, moving the atoms mostly along b, with 39% of its kinetic energy on In, 38% on Te and 23% on Br. Under 40 cm⁻¹ the fit can be off by tens of cm⁻¹, and can hide a weak instability. A mode can be low because its atoms are heavy, so these shares needn't show which atom is held most loosely.", "At 600 K its phonons are strongly damped. Heat then also shifts their frequencies, which is left out, and can change the value by a third or more.", "A separate calculation of its harmonic spectrum, by frozen waves, found no imaginary mode at its own wavevectors."]}, "run_times": {"this_property": ["Drawing of randomly displaced supercells: 2 s on 4 vCPUs (AMD EPYC).", "r²SCAN+rVV10 single point, 122 runs: from 6 s (36 atoms, 4 k-points) to 27 s (60 atoms, 4 k-points) on 16 vCPUs, summing to 25 min.", "r²SCAN DFPT permittivity and Born charges with their ground state (12 atoms, 36 k-points, further k-points of its own for the field's response): 91 s on 4 vCPUs (AMD EPYC).", "phono3py and FourPhonon, phonon Boltzmann transport with three-phonon scattering and randomly sampled four-phonon processes, after a fit of force constants to given forces (12 atoms, 729 three-phonon q-points): 5.6 min on 16 vCPUs (Intel Xeon).", "Together these used 8.4 vCPU-hours."]}}